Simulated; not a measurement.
{"formula": "GaAl2P3", "space_group": "Cc", "property": "lattice thermal conductivity", "of": {"temperature_K": 600}, "method": {"name": "the phonons' Boltzmann equation with three-phonon, four-phonon and isotope scattering, and wave-like tunnelling between branches, on forces from r²SCAN", "program": "The DFT code, phono3py 4.13 and FourPhonon 1.3, with our own scripts for the force constants", "known_error": "In our test of r²SCAN near 300 K on 44 crystals that are bonded in three dimensions, it lay typically 13% above single crystals' measured values and 50% above polycrystals', and one in ten was off by a factor of 2."}, "notes": ["Ga and Al are ordered here on sites with like surroundings, over which a real sample may mix them at random. The conductivity is the ordered model's. Scattering by disorder is left out, so the disordered alloy's may be several times lower, above all where it mixes unlike masses.", "The conductivity is a mean over directions, for the perfect lattice as it is at 0 K, whether or not that survives to this temperature.", "The force constants were fitted to the forces in 142 randomly displaced supercells, with Born charges found by perturbation theory with r²SCAN.", "The strongest bonds set the cubic forces' share, which says little of a loosely held atom.", "The carriers' medians are weighted by the heat that each mode carries, and that of the free path needn't be the product of the other two. These medians follow whichever modes still carry the heat, so more scattering can raise them.", "Branches are counted from the lowest at each wavevector.", "The phonons' mesh has 810 wavevectors, and a listed mode's share of the heat is that of all its equivalent wavevectors together. The modes nearest Γ also stand for the longer waves that the mesh misses, so their shares, and those of the lowest frequencies, depend on the mesh.", "Tunnelling between branches is in the conductivity, and is left out of the shares of the heat and of the medians.", "The grains' walls are taken to scatter every phonon. The values by axis within one grain have the bulk crystal's tunnelling.", "This cell is nearly made up of copies of a smaller one, whose branches it folds together, so tunnelling's share isn't settled. In our test, on structures that a learned potential relaxed and with its forces, practically pure MgO, Si and AlN in cells of 16 to 64 atoms got 11 to 25% less conductivity than in their own cells, and up to 22% of it counted as tunnelling, against under 1%.", "An element's sites are numbered in the order in which the structure lists them.", "Wavevectors q are in the reciprocal axes of the conventional cell.", "The remaining notes are on the crystal's structure and ground state.", "The gap in r²SCAN is typically 20 to 30% too narrow, by our tests."], "values": {"conductivity_W_per_m_K": 17, "conductivity_by_axis_W_per_m_K": {"a": 17, "b": 16, "c": 17}, "isotopically_pure_conductivity_W_per_m_K": 17, "conductivity_in_100_nm_grains_W_per_m_K": 7.3, "conductivity_by_axis_within_one_100_nm_grain_W_per_m_K": {"a": 7.5, "b": 6.6, "c": 7.9}, "frequency_below_which_heat_is_carried_in_100_nm_grains_cm-1": {"50%": 93, "90%": 210}, "percent_of_heat_by_the_lowest_three_branches_in_100_nm_grains": 58, "lattice_thermal_diffusivity_mm2_per_s": 8.6, "isochoric_heat_capacity_MJ_per_m3_K": 1.93, "heat_carriers": {"median_free_path_nm": 150, "median_speed_km_per_s": 3.9, "median_lifetime_ps": 36, "percent_of_heat_capacity_that_carries_half_the_heat": 0.57}, "frequency_below_which_heat_is_carried_cm-1": {"50%": 61, "90%": 168}, "percent_of_heat_by_frequency_cm-1": {"0 to 25": 9, "25 to 50": 31, "50 to 75": 21, "75 to 100": 17, "100 to 125": 6, "125 to 150": 3, "150 to 175": 3, "175 to 200": 3, "200 to 225": 2, "over 225": 3}, "percent_of_heat_by_branch": {"1": 35, "2": 24, "3": 20, "4": 2, "5": 2, "6": 1, "7 to 36": 15}, "modes_that_carry_the_most_heat": [{"branch": 3, "at": "q = (0, 1/5, 0)", "equivalent_wavevectors": 2, "frequency_cm-1": 43, "speed_km_per_s": 7.3, "lifetime_ps": 100, "percent_of_heat": 2.5}, {"branch": 1, "at": "q = (1/9, 1/5, 0)", "equivalent_wavevectors": 4, "frequency_cm-1": 32, "speed_km_per_s": 4.4, "lifetime_ps": 160, "percent_of_heat": 2.4}, {"branch": 1, "at": "q = (0, 1/5, 1/9)", "equivalent_wavevectors": 4, "frequency_cm-1": 32, "speed_km_per_s": 4.3, "lifetime_ps": 150, "percent_of_heat": 2.2}, {"branch": 1, "at": "q = (0, 1/5, 0)", "equivalent_wavevectors": 2, "frequency_cm-1": 19, "speed_km_per_s": 3.4, "lifetime_ps": 360, "percent_of_heat": 2.0}, {"branch": 3, "at": "q = (1/9, 0, −1/9)", "equivalent_wavevectors": 2, "frequency_cm-1": 47, "speed_km_per_s": 6.8, "lifetime_ps": 91, "percent_of_heat": 2.0}, {"branch": 2, "at": "q = (0, 0, 1/9)", "equivalent_wavevectors": 2, "frequency_cm-1": 23, "speed_km_per_s": 3.9, "lifetime_ps": 250, "percent_of_heat": 1.8}, {"branch": 3, "at": "q = (0, 0, 1/9)", "equivalent_wavevectors": 2, "frequency_cm-1": 47, "speed_km_per_s": 7.7, "lifetime_ps": 65, "percent_of_heat": 1.8}, {"branch": 2, "at": "q = (1/9, 0, 0)", "equivalent_wavevectors": 2, "frequency_cm-1": 23, "speed_km_per_s": 4.0, "lifetime_ps": 230, "percent_of_heat": 1.8}], "heat_capacity_weighted_anharmonic_linewidth_percent_of_frequency": 0.97, "cubic_forces_at_classical_thermal_displacements_percent_of_harmonic": 22, "four_phonon_percent_of_heat_carrying_phonons_scattering": 10, "tunnelling_percent_of_conductivity": null}, "structure": {"cell": {"a": 6.702, "b": 11.606, "c": 6.701, "beta": 109.48}, "sites": [["Ga", "4a", 0, 0.083, 0], ["Al", "4a", 0.0002, 0.2499, 0.5001], ["Al", "4a", 0.4996, 0.0834, 0.5], ["P", "4a", 0.3749, 0.4168, 0.1252], ["P", "4a", 0.3752, 0.2503, 0.6251], ["P", "4a", 0.3749, 0.0834, 0.125]], "relaxed_in": "r²SCAN", "starting_structure": "a calculated one from the Alexandria database"}, "ground_state": {"method": "r²SCAN", "program": "dft", "energy_above_hull_meV_per_atom": 3, "magnetic_order": "none"}, "notes_on_the_results": {"notes": ["The conductivity would be 12% higher without four-phonon scattering, and 1% lower in the relaxation-time approximation.", "Our own correction for the longest sound waves, which phono3py's mesh samples poorly, gives 15% of the conductivity.", "Tunnelling isn't calculated again for the mean values without four-phonon scattering, with one isotope of each element and in grains, but is held at 0.27 W/(m K).", "By the fitted force constants, the lowest optical mode at Γ is 96 cm⁻¹, moving the atoms mostly along a, with 52% of its kinetic energy on Ga, 33% on P (16% on P3) and 15% on Al; and the lowest mode of the waves that double the cell, at q = (0, 0, 1/2), is 80 cm⁻¹, moving the atoms mostly along b, with 43% of its kinetic energy on Ga, 37% on P (14% on P2 and 12% on P1) and 20% on Al (10% on Al2).", "A separate calculation of its harmonic spectrum, by frozen waves, found no imaginary mode at its own wavevectors."]}, "run_times": {"this_property": ["Drawing of randomly displaced supercells: 2 s on 4 vCPUs (Intel Xeon).", "r²SCAN single point, 120 runs: from 9 s (36 atoms, 2×2×2 k-mesh) to 75 s (60 atoms, 9 k-points) on 4 vCPUs, summing to 46 min.", "r²SCAN single point, 26 runs: from 4 s (36 atoms, 12 k-points) to 13 s (48 atoms, 9 k-points) on 16 vCPUs, summing to 3.2 min.", "r²SCAN DFPT permittivity and Born charges with their ground state (12 atoms, 4×4×4 k-mesh, 6×6×6 k-mesh for the density and further k-points of its own for the field's response): 3.5 min on 4 vCPUs (Intel Xeon 6975P-C).", "phono3py and FourPhonon, phonon Boltzmann transport with three-phonon scattering and randomly sampled four-phonon processes, after a fit of force constants to given forces (12 atoms, 810 three-phonon q-points): 11 min on 16 vCPUs (AMD EPYC).", "Together these used 7.0 vCPU-hours."]}}